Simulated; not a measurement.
{"formula": "C14H26N2O12Zn", "space_group": "P-1", "property": "refractive index and optical absorption", "method": {"name": "r²SCAN+rVV10 by independent particles, moved to HSE06's gap, without excitons, local fields, phonons or spin–orbit coupling", "program": "dft", "known_error": "In our tests on 54 crystals with direct gaps over 1.2 eV, it missed the refractive index measured below the gap by 3% on average, while Abbe numbers were about a quarter too high, and absorption near the edge was often only half the measured."}, "notes": ["Local fields would lower the index and the absorption most for light polarised perpendicular to its chains.", "Coordinates of k are in the reciprocal axes of the conventional cell.", "The remaining notes are on the crystal's structure and ground state.", "The gap in r²SCAN+rVV10 is typically 20 to 30% too narrow, by our tests."], "caution": "Some of these results are doubtful; see the notes after them.", "values": {"refractive_index_at_long_wavelengths": 1.66, "electronic_permittivity": 2.76, "refractive_index_at_589_nm": 1.69, "refractive_index_at_589_nm_by_polarisation": {"at 15° from a": 1.48, "at 24° from b": 1.73, "at 32° from c": 1.84}, "birefringence_at_long_wavelengths": 0.325, "birefringence_at_589_nm": 0.363, "abbe_number": 29, "onset_of_direct_absorption_at_1_per_μm_eV": 4.56, "onset_above_band_gap_eV": 0.34, "onset_of_direct_absorption_at_10_per_μm_eV": 4.87, "direct_absorption_at_589_nm_per_μm": 0, "efficiency_of_an_ideal_solar_cell_0.5_μm_thick_by_direct_absorption_percent": 0.0}, "structure": {"cell": {"a": 6.74, "b": 7.759, "c": 9.667, "alpha": 79.62, "beta": 86.19, "gamma": 71.97}, "sites": [["N", "2i", 0.0388, 0.8066, 0.188], ["H", "2i", 0.0759, -0.0158, 0.6957], ["H", "2i", 0.1064, 0.1851, 0.4752], ["H", "2i", 0.1223, 0.357, 0.299], ["H", "2i", 0.145, 0.5798, 0.0892], ["H", "2i", 0.2412, 0.0893, 0.1724], ["H", "2i", 0.2418, 0.1961, 0.0182], ["H", "2i", 0.3093, 0.7663, 0.8671], ["H", "2i", 0.3996, 0.8166, 0.997], ["H", "2i", 0.3815, 0.3817, 0.8395], ["H", "2i", 0.4022, 0.9058, 0.4069], ["H", "2i", 0.4176, 0.3694, 0.6092], ["H", "2i", 0.4463, 0.1739, 0.8128], ["H", "2i", 0.5016, 0.0537, 0.3318], ["Zn", "1a", 0, 0, 0], ["C", "2i", 0.0081, 0.5638, 0.4348], ["C", "2i", 0.0293, 0.1317, 0.6916], ["C", "2i", 0.047, 0.2465, 0.5676], ["C", "2i", 0.0787, 0.5009, 0.3082], ["C", "2i", 0.0923, 0.6254, 0.1888], ["C", "2i", 0.3972, 0.6462, 0.6458], ["C", "2i", 0.4527, 0.4946, 0.5625], ["O", "2i", 0.1497, 0.1591, 0.0936], ["O", "2i", 0.2923, 0.8652, 0.9237], ["O", "2i", 0.3512, 0.6036, 0.774], ["O", "2i", 0.4005, 0.8045, 0.5879], ["O", "2i", 0.4038, 0.2521, 0.8855], ["O", "2i", 0.4225, 0.9728, 0.3131]], "relaxed_in": "r²SCAN+rVV10", "starting_structure": "a measured one from the Crystallography Open Database"}, "ground_state": {"method": "r²SCAN+rVV10", "program": "dft", "energy_above_hull_meV_per_atom": 115, "magnetic_order": "none"}, "notes_on_the_results": {"notes": ["Every transition is moved up by 1.36 eV, which makes the least direct gap 4.25 eV, as in HSE06. The band gap in HSE06 is 4.22 eV, and without phonons nothing is absorbed between the two.", "The transition across r²SCAN+rVV10's least direct gap, at the zone-boundary point k = (0.5, 0, 0.5), is forbidden or nearly so: its Kane energy 2|p|²/m is under 0.01 eV. The first transition at that point whose mean Kane energy is 1 eV or more lies 1.34 eV higher.", "Direct absorption that is under 1 per μm, but can still matter in a thick piece, begins at the least direct gap of 4.25 eV.", "Some polarisation reaches 1 per μm at 4.29 eV, but from 4.34 to 4.54 eV none does, and only at 5.27 eV do they all. The first polarisation lies at 54° from a and the last at 18° from a, 41° apart. In between, the strongest absorption falls back to 0.60 per μm, at 4.44 eV.", "Up to 11 eV, the mean ε₂, smoothed, has 5 peaks, of which the lowest in energy and the most prominent are 3.3 at 5.6 eV, 1.8 at 6.5 eV, 2.0 at 7.2 eV and 1.4 at 10.2 eV.", "A weaker band lies below the main absorption, and the onset at 1 per μm may be either's.", "The onsets share the error of HSE06's gap. In our tests on crystals other than halides to which it gave 4 to 6 eV, HSE06 missed 14 measured band gaps by 0.4 eV on average, nearly always too narrow, and 28 edges of absorption by as much, either way.", "The remaining notes are on the crystal's structure and ground state.", "Its volume ends 6% smaller than in the measured structure from which it began. The calculation leaves out thermal and zero-point expansion."]}, "run_times": {"this_property": ["HSE06 single point with band energies (55 atoms, 24 k-points, bands at 4 k-points): 38 s on 32 vCPUs (AMD EPYC).", "r²SCAN+rVV10 single point with independent-particle optics, 2 runs (55 atoms, 40 k-points): 31 s (1 k-point for the optics, 74 empty bands) and 5.3 min (123 empty bands) on 16 vCPUs (AMD EPYC).", "Together these used 1.9 vCPU-hours."]}}